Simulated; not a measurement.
{"formula": "La3YSe6", "space_group": "P2_1/c", "property": "spin–orbit splittings at the band edges", "method": {"name": "r²SCAN with spin–orbit coupling", "program": "dft", "known_error": "In our tests on 11 semiconductors with no atom heavier than tellurium, r²SCAN's split-off energies were typically 5% under the measured ones (in Carrier and Wei, arXiv:cond-mat/0403409), while its gaps are usually too narrow, and its spin splittings have had only one test against measurement (Sakano et al., arXiv:1205.3005)."}, "notes": ["The bands, and so the gap, were made self-consistent with spin–orbit coupling, with no atom moved.", "The crystal has an inversion, which with time reversal keeps every level twofold, so no band's spins are split.", "Coordinates of k are in the reciprocal axes of the conventional cell.", "The remaining notes are on the crystal's structure and ground state.", "The gap in r²SCAN+rVV10 is typically 20 to 30% too narrow, by our tests."], "caution": "Some of these results are doubtful; see the notes after them.", "values": {"r²SCAN_gap_without_the_coupling_eV": 2.27, "r²SCAN_gap_with_the_coupling_eV": 2.19, "valence_top_at": "Γ", "conduction_bottom_at": "zone-boundary point k = (0.5, 0.5, −0.5)", "valence_spin_splitting_meV": 0, "valence_spin_splitting_coefficient_α_eV_Å": 0, "conduction_spin_splitting_meV": 0, "conduction_spin_splitting_coefficient_α_eV_Å": 0}, "structure": {"cell": {"a": 7.087, "b": 7.842, "c": 12.654, "beta": 122.93}, "sites": [["La", "2a", 0, 0, 0], ["La", "4e", 0.2933, 0.0987, 0.7528], ["Y", "2d", 0.5, 0, 0.5], ["Se", "4e", 0.102, 0.0615, 0.258], ["Se", "4e", 0.2563, 0.679, 0.0775], ["Se", "4e", 0.4114, 0.188, 0.0766]], "relaxed_in": "r²SCAN+rVV10", "starting_structure": "a calculated one from the Alexandria database"}, "ground_state": {"method": "r²SCAN+rVV10", "program": "dft", "energy_above_hull_meV_per_atom": 76, "magnetic_order": "none"}, "notes_on_the_results": {"notes": ["Without the coupling, the valence edge at Γ has three levels within 215 meV. With it, the second pair of levels there lies 169 meV lower than the first, and the third 429 meV lower. The closest fit to one threefold level has a split-off energy of 306 meV. That doesn't count as a value, since without the coupling another level lies only 203 meV beyond them, and may be among those pairs.", "Without the coupling, the conduction edge isn't a threefold level that lies clear of the other bands, so it gets no split-off energy.", "The remaining notes are on the crystal's structure and ground state.", "The crystal lies 76 meV per atom above another structure of this formula, one built by analogy with a form of La₃LuSe₆, in space group Pnnm."]}, "run_times": {"this_property": ["r²SCAN single point (20 atoms, 24 k-points): 26 s on 4 vCPUs (Intel Xeon).", "r²SCAN single point (20 atoms, 72 k-points): 17 s on 16 vCPUs (Intel Xeon).", "r²SCAN single point with band energies, 2 runs (20 atoms, 24 k-points): 27 s (bands at 54 k-points) and 28 s (bands at 10 k-points) on 16 vCPUs (Intel Xeon).", "r²SCAN+SOC single point with band energies (20 atoms, 24 k-points, with a search for the band edges over many further k-points): 60 s on 16 vCPUs (Intel Xeon).", "Together these used 37 vCPU-minutes."]}}